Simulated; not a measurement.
{"formula": "TiW2Mn", "space_group": "P4/nmm", "property": "relaxed structure and formation energy", "method": {"name": "r²SCAN", "program": "dft", "known_error": "On alloys and other crystals with few anions or none in our tests, it missed measured formation enthalpies by 0.05 eV per atom and volumes by 1.5% on average. Its competing phases and elements may have used any of our builds. Put on one zero, their energies agreed within 0.13 meV per atom in nine of ten, but about one magnetic run in fifty ended in another state."}, "notes": ["A learned potential took the relaxation's first steps, and DFT finished it. No distortion of lower symmetry was looked for, except any that an order of spins or orbitals brings, so the crystal may be unstable against one.", "In our tests the cohesive energies of 22 transition metals missed by 0.4 eV per atom on average, and a compound carries its elements' errors in proportion.", "The states at the Fermi level are averaged over about 0.1 eV.", "A label such as W1 counts that element's sites, in the structure's order.", "The formation energy is relative to ω-Ti (lower in r²SCAN than its usual form), bcc W and antiferromagnetic δ-Mn (lower in r²SCAN than its usual form).", "Our list of phases has no other structure of this formula, so none was compared."], "values": {"formation_energy_eV_per_atom": -0.008, "energy_above_hull_meV_per_atom": 95, "cohesive_energy_eV_per_atom": 5.97, "band_gap_eV": 0.0, "states_at_fermi_level_per_eV_per_atom": 0.52, "unenhanced_sommerfeld_coefficient_mJ_per_K2_per_mol_of_atoms": 1.22, "density_g_per_cm3": 13.44, "volume_Å3_per_atom": 14.53, "magnetic_order": "none", "formation_energy_with_spin_orbit_eV_per_atom": 0.0, "band_gap_with_spin_orbit_eV": 0.0, "states_at_fermi_level_with_spin_orbit_per_eV_per_atom": 0.48, "dimensions_of_bonding": 3, "is_polar": false, "nearest_neighbours_Å": {"Ti–Mn": 2.6, "W–Mn": 2.64, "W–W": 2.69}, "neighbours": {"Ti": "4 Mn at 2.60 Å and 10 W at 2.73 to 3.24 Å", "W1": "8 W (4 at 2.69 and 4 at 3.07 Å), 4 Ti at 2.73 Å and 2 Mn at 3.08 Å", "W2": "4 Mn at 2.64 Å, 4 W at 2.69 Å and 6 Ti (1 at 2.93, 4 at 3.07 and 1 at 3.24 Å)", "Mn": "4 Ti at 2.60 Å, 6 W (4 at 2.64 and 2 at 3.08 Å) and 4 Mn at 3.07 Å"}, "lowest_mixture_of_other_formulas": [{"formula": "TiW4", "space_group": "R-3m", "share_of_atoms": 0.625, "formation_energy_eV_per_atom": -0.085, "structure_is_from": "our own calculations"}, {"formula": "TiMn2", "space_group": "P6_3/mmc", "share_of_atoms": 0.375, "formation_energy_eV_per_atom": -0.134, "structure_is_from": "the Materials Project"}], "energy_above_that_mixture_meV_per_atom": 95}, "structure": {"origin_choice": 2, "cell": {"a": 4.34, "c": 6.169}, "sites": [["Ti", "2c", 0.25, 0.25, 0.2686], ["W", "2a", 0.75, 0.25, 0], ["W", "2c", 0.25, 0.25, 0.7428], ["Mn", "2b", 0.75, 0.25, 0.5]], "relaxed_in": "r²SCAN", "before_relaxation": {"source": "a calculated one from the Open Quantum Materials Database", "space_group": "P4/nmm", "origin_choice": 2, "cell": {"a": 4.355, "c": 6.184}, "sites": [["Ti", "2c", 0.25, 0.25, 0.2679], ["W", "2a", 0.75, 0.25, 0], ["W", "2c", 0.25, 0.25, 0.7429], ["Mn", "2b", 0.75, 0.25, 0.5]]}}, "notes_on_the_results": {"notes": ["The values with spin–orbit coupling rest on a further run, with no atom moved. All the others leave it out. The coupling's change in the states at the Fermi level is only rough, above all near a band's edge, since its tetrahedra aren't corrected for the bands' curvature.", "The hull is built from a list of measured and predicted phases of these elements, in the same method. Most of those were relaxed by a learned potential and then loosely by DFT, which in a few left the potential's cell as it was. Where a further search of such a phase's structure and magnetic order ended lower and lowers the hull, that result counts.", "This is the lowest state found from 13 collinear starts. With the two compared states relaxed and with the full k-points, this state lies 41 meV per Mn below the state whose large Mn spins are parallel. Of the final runs with clear moments, the lowest is antiferromagnetic, with moments of up to 2.5 μB, and lies 12.8 meV per Mn above the ground state."]}, "run_times": {"relaxation_and_ground_state": ["The learned potential PET-OMat, first guess at the structure, which DFT may not use (8 atoms): 7 s on 4 vCPUs (Intel Xeon).", "r²SCAN single point, 13 runs: from 9 s (8 atoms, 256 k-points, light settings) to 94 s (16 atoms, 128 k-points, spin-polarised, light settings) on 4 vCPUs (Intel Xeon), summing to 8.4 min.", "r²SCAN single point, 3 runs (16 atoms, spin-polarised): from 6 s to 25 s (both of those: 128 k-points, light settings) on 16 vCPUs, summing to 46 s.", "r²SCAN relaxation (8 atoms, 360 k-points, 6 steps): 39 s on 4 vCPUs (Intel Xeon).", "r²SCAN relaxation, 2 runs (spin-polarised, 7 steps): 11 s (8 atoms, 256 k-points) and 38 s (16 atoms, 128 k-points) on 16 vCPUs.", "r²SCAN single point, 3 runs (spin-polarised, light settings): from 76 s (8 atoms, 256 k-points) to 11 min (16 atoms, 128 k-points) on 4 vCPUs (Intel Xeon), summing to 18 min.", "r²SCAN single point with band energies (8 atoms, 392 k-points, bands at 186 k-points): 31 s on 4 vCPUs (Intel Xeon).", "r²SCAN single point with density of states (8 atoms, 245 k-points, 1,960-point k-mesh for the density of states): 23 s on 4 vCPUs (Intel Xeon).", "r²SCAN+SOC single point with density of states (8 atoms, 245 k-points, 1,960-point k-mesh for the density of states): 37 s on 16 vCPUs (Intel Xeon).", "Together these used 2.5 vCPU-hours."]}}